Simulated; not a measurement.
{"conductor": "Ru2Al3 (Os2Al3 type)", "space_group": "I4/mmm (139)", "shape": "a free-standing (110) film", "atoms_in_the_bare_cut's_repeat": "Al18Ru12", "nominal_thickness_nm_at_r²SCAN's_lattice": 1.31, "series": ["The (110) films of Ru2Al3 (Os2Al3 type)", "Conductors' bare films of about 1.15 nm in thickness"], "about": "The ballistic conductance counts the channels that are open along the current, with the atoms at rest. It's the most that this perfect periodic structure could pass, with ideal contacts, and isn't a resistivity: a real line conducts far less once it's longer than a mean free path, and roughness can scatter its surface's states most.", "method": "Plane-wave PAW DFT in VASP, in r²SCAN, PBEsol, RPBE and PBEsol+SOC, at 450 eV, with the datasets Al and Ru_pv, about 15 Å of vacuum and no dipole correction. The structure is r²SCAN's, and in PBEsol and RPBE it's scaled evenly to that method's own bulk volume, without being relaxed again. PBEsol+SOC adds spin–orbit coupling to PBEsol's converged potential, without further self-consistency. The self-consistent run, which gives the work function, has a Gaussian smearing of 0.06 eV, and k-points that span 60 Å or more. In its fixed potential we took the bands and their slopes at 88 k-points in r²SCAN. Our own script then continued each level linearly across its cell of that mesh, found the chemical potential at 300 K, and averaged the number of open channels over the electrons' energies. The bulk's values are calculated likewise, along the same direction. The nominal thickness is that of a layer that holds the conductor's atoms at the bulk's mean volume for an atom. The excess energy is at 0 K, over as much of the bulk crystal as its atoms make. 1 fΩ m² is 10⁻¹⁵ Ω m², and one quantum is 77.5 µS.", "structure_found_by": "It's a flat cut through the crystal. It keeps r²SCAN's bulk lattice along its plane, in the shortest repeat. PBEsol relaxed all its atoms, both as cut and from a shaken start with no symmetry. The shaken one ended no lower, to within 9 meV, so r²SCAN then relaxed the other. Longer repeats and other packings weren't searched, so it needn't be the lowest form, and a real film might reconstruct or break up. r²SCAN's relaxation has 0.1 eV of smearing, and k-points that span 40 Å or more. With those it also tried a start with parallel moments and one with mixed signs. No moment of 0.1 μB stayed that lowers the cell by 3 meV, so the final runs start with no spin.", "tests": "Our sums gave free electrons' exact conductance within 1% in one, two and three dimensions, but they can miscount at a node or a small gap, usually upwards, unless the mesh there is very fine. Several metals' bulk conductances are within about 1% of those that a second code, our DFT code, gave by another method, and CoSi's and CuAl2's within 3%. A finer mesh moved most tested bulks' by at most about 1%. In seven films, of Cu, Ru, Mo, NiAl, MoP, CoSi and NbAs, a cutoff of 600 eV, 5 Å more vacuum, denser k-points or a finer mesh for the bands moved r²SCAN's conductance by at most 1.1%, its excess energy by 0.4% and its work function by 0.03 eV (0.7%). ", "lab_check": "The conductance hasn't been checked against measurements. The work functions missed our check, on 24 clean faces of ten elements, in films of 1.5 nm or more, against Derry, Kern and Worth's recommended values (as arXiv:1902.07811 quotes them). On average r²SCAN's were 0.28 eV (5.9%) off, PBEsol's 0.20 eV (4.2%) and RPBE's 0.41 eV (8.7%), mostly too low, where our mark was 5%. Their changes between faces were 38 to 43% off, against a mark of 35%, though about 89% had the right sign.", "results": {"r²SCAN": {"ballistic_conductance_along": {"[1-10]": {"in_quanta_of_2e2_over_h_per_nm_of_width": 8.36, "per_area_of_the_cross_section_per_fOhm_m2": 0.496, "the_bulk's_per_fOhm_m2": 0.514, "over_the_bulk's": 0.966, "quanta_with_the_chemical_potential_shifted_by_eV": {"-0.2": 8.89, "-0.1": 8.58, "+0.1": 7.05, "+0.2": 5.62}, "conductivity_over_the_bulk's_if_all_states_had_one_lifetime": 0.633}, "[1-1-1]": {"in_quanta_of_2e2_over_h_per_nm_of_width": 6.53, "per_area_of_the_cross_section_per_fOhm_m2": 0.388, "the_bulk's_per_fOhm_m2": 0.327, "over_the_bulk's": 1.19, "quanta_with_the_chemical_potential_shifted_by_eV": {"-0.2": 5.65, "-0.1": 6.19, "+0.1": 6.38, "+0.2": 5.62}, "conductivity_over_the_bulk's_if_all_states_had_one_lifetime": 0.824}}, "density_of_states_at_the_chemical_potential_per_eV_and_atom_of_the_conductor": 0.481, "the_bulk's_density_of_states": 0.234, "work_function_eV": 4.6, "excess_energy_eV_per_atom": 0.289, "excess_energy_per_nominal_surface_J_m2": 2.24}, "PBEsol": {"lengths_scaled_by": 0.9988, "ballistic_conductance_along": {"[1-10]": {"in_quanta_of_2e2_over_h_per_nm_of_width": 8.34, "per_area_of_the_cross_section_per_fOhm_m2": 0.496, "the_bulk's_per_fOhm_m2": 0.518, "over_the_bulk's": 0.957, "quanta_with_the_chemical_potential_shifted_by_eV": {"-0.2": 9.17, "-0.1": 8.08, "+0.1": 6.79, "+0.2": 5.37}, "conductivity_over_the_bulk's_if_all_states_had_one_lifetime": 0.585}, "[1-1-1]": {"in_quanta_of_2e2_over_h_per_nm_of_width": 7.01, "per_area_of_the_cross_section_per_fOhm_m2": 0.417, "the_bulk's_per_fOhm_m2": 0.331, "over_the_bulk's": 1.26, "quanta_with_the_chemical_potential_shifted_by_eV": {"-0.2": 5.92, "-0.1": 5.94, "+0.1": 6.47, "+0.2": 5.56}, "conductivity_over_the_bulk's_if_all_states_had_one_lifetime": 0.894}}, "density_of_states_at_the_chemical_potential_per_eV_and_atom_of_the_conductor": 0.566, "the_bulk's_density_of_states": 0.255, "work_function_eV": 4.66, "excess_energy_eV_per_atom": 0.295, "excess_energy_per_nominal_surface_J_m2": 2.29}, "RPBE": {"lengths_scaled_by": 1.0128, "ballistic_conductance_along": {"[1-10]": {"in_quanta_of_2e2_over_h_per_nm_of_width": 8.16, "per_area_of_the_cross_section_per_fOhm_m2": 0.478, "the_bulk's_per_fOhm_m2": 0.501, "over_the_bulk's": 0.954, "quanta_with_the_chemical_potential_shifted_by_eV": {"-0.2": 9.12, "-0.1": 8.09, "+0.1": 6.68, "+0.2": 5.26}, "conductivity_over_the_bulk's_if_all_states_had_one_lifetime": 0.602}, "[1-1-1]": {"in_quanta_of_2e2_over_h_per_nm_of_width": 6.75, "per_area_of_the_cross_section_per_fOhm_m2": 0.396, "the_bulk's_per_fOhm_m2": 0.322, "over_the_bulk's": 1.23, "quanta_with_the_chemical_potential_shifted_by_eV": {"-0.2": 5.79, "-0.1": 5.85, "+0.1": 6.38, "+0.2": 5.32}, "conductivity_over_the_bulk's_if_all_states_had_one_lifetime": 0.875}}, "density_of_states_at_the_chemical_potential_per_eV_and_atom_of_the_conductor": 0.564, "the_bulk's_density_of_states": 0.265, "work_function_eV": 4.43, "excess_energy_eV_per_atom": 0.248, "excess_energy_per_nominal_surface_J_m2": 1.87}, "PBEsol+SOC": {"lengths_scaled_by": 0.9988, "ballistic_conductance_along": {"[1-10]": {"in_quanta_of_2e2_over_h_per_nm_of_width": 8.31, "per_area_of_the_cross_section_per_fOhm_m2": 0.494, "the_bulk's_per_fOhm_m2": 0.51, "over_the_bulk's": 0.967, "quanta_with_the_chemical_potential_shifted_by_eV": {"-0.2": 8.94, "-0.1": 7.65, "+0.1": 6.41, "+0.2": 5.04}, "conductivity_over_the_bulk's_if_all_states_had_one_lifetime": 0.555}, "[1-1-1]": {"in_quanta_of_2e2_over_h_per_nm_of_width": 6.54, "per_area_of_the_cross_section_per_fOhm_m2": 0.389, "the_bulk's_per_fOhm_m2": 0.318, "over_the_bulk's": 1.22, "quanta_with_the_chemical_potential_shifted_by_eV": {"-0.2": 5.52, "-0.1": 5.43, "+0.1": 6.09, "+0.2": 5.17}, "conductivity_over_the_bulk's_if_all_states_had_one_lifetime": 0.778}}, "density_of_states_at_the_chemical_potential_per_eV_and_atom_of_the_conductor": 0.574, "the_bulk's_density_of_states": 0.257}}, "agreement_on_the_conductance_per_area": {"[1-10]": {"range_across_methods_as_percent_of_their_mean": 4, "it_is": "below the bulk's in every method"}, "[1-1-1]": {"range_across_methods_as_percent_of_their_mean": 7, "it_is": "above the bulk's in every method"}}, "inside_the_film": {"about": "In r²SCAN. The shares of the conductance along [1-10] weigh each state by its projections on the atoms' spheres, which favour d orbitals.", "layers": 6, "spacings_of_the_top_layers_in_the_bulk_and_here_A": [[2.175, 2.163], [2.175, 2.173], [2.175, 2.177]], "percent_of_the_conductance_by_layer_from_the_top": [["Al3Ru2", 27.4], ["Al3Ru2", 12.1], ["Al3Ru2", 10.4], ["Al3Ru2", 10.4], ["Al3Ru2", 12.1], ["Al3Ru2", 27.4]]}, "structure_in_r²SCAN": {"repeat_A": [[4.3502, 0.0, 0.0], [2.1751, 7.1392, 0.0]], "currents'_directions": {"[1-10]": [1.0, 0.0, 0.0], "[1-1-1]": [0.291, 0.957, 0.0]}, "atoms_A": [["Ru", 2.175, 5.637, 7.549], ["Ru", 4.35, 1.503, 7.549], ["Al", 2.175, 2.826, 7.455], ["Al", 4.35, 4.313, 7.455], ["Al", 2.175, 0.0, 7.62], ["Ru", 4.35, 5.603, 9.699], ["Ru", 2.175, 1.536, 9.699], ["Al", 4.35, 2.776, 9.679], ["Al", 2.175, 4.363, 9.679], ["Al", 0.0, 0.0, 9.688], ["Ru", 2.175, 5.618, 11.859], ["Ru", 4.35, 1.521, 11.859], ["Al", 2.175, 2.773, 11.866], ["Al", 4.35, 4.366, 11.866], ["Al", 2.175, 0.0, 11.859], ["Ru", 4.35, 5.618, 14.041], ["Ru", 2.175, 1.521, 14.041], ["Al", 4.35, 2.773, 14.034], ["Al", 2.175, 4.366, 14.034], ["Al", 0.0, 0.0, 14.041], ["Ru", 2.175, 5.603, 16.201], ["Ru", 4.35, 1.536, 16.201], ["Al", 2.175, 2.776, 16.221], ["Al", 4.35, 4.363, 16.221], ["Al", 2.175, 0.0, 16.212], ["Ru", 4.35, 5.637, 18.351], ["Ru", 2.175, 1.503, 18.351], ["Al", 4.35, 2.826, 18.445], ["Al", 2.175, 4.313, 18.445], ["Al", 0.0, 0.0, 18.28]]}, "run_times": ["r²SCAN relaxation of a bulk crystal, in VASP, 2 runs (5 atoms): 352 to 888 s each on 16 vCPUs (Intel Xeon).", "r²SCAN bands of a bulk crystal, in VASP (5 atoms): 6,323 s on 32 vCPUs (AMD EPYC).", "PBEsol relaxation of a bulk crystal, in VASP, 2 runs (5 atoms): 86 to 304 s each on 16 vCPUs (AMD EPYC, Intel Xeon).", "PBEsol bands of a bulk crystal, in VASP (5 atoms): 2,374 s on 32 vCPUs (AMD EPYC).", "RPBE relaxation of a bulk crystal, in VASP, 2 runs (5 atoms): 254 to 398 s each on 16 vCPUs (AMD EPYC).", "RPBE bands of a bulk crystal, in VASP (5 atoms): 2,535 s on 32 vCPUs (AMD EPYC).", "PBEsol bands with spin–orbit coupling of a bulk crystal, in VASP (5 atoms): 25,404 s on 32 vCPUs (AMD EPYC).", "PBEsol relaxation of a film, in VASP, 2 runs (30 atoms): 528 to 1,282 s each on 32 vCPUs (AMD EPYC, Intel Xeon).", "r²SCAN relaxation of a film, in VASP (30 atoms): 747 s on 32 vCPUs (AMD EPYC).", "r²SCAN single point of a film, in VASP, 2 runs (30 atoms): 841 to 1,069 s each on 32 vCPUs (AMD EPYC).", "r²SCAN bands of a film, in VASP (30 atoms): 2,512 s on 32 vCPUs (Intel Xeon).", "r²SCAN single point of a bulk crystal, in VASP (5 atoms): 2,032 s on 16 vCPUs (AMD EPYC).", "PBEsol bands of a film, in VASP (30 atoms): 1,553 s on 32 vCPUs (AMD EPYC).", "PBEsol single point of a bulk crystal, in VASP (5 atoms): 258 s on 16 vCPUs (Intel Xeon).", "RPBE bands of a film, in VASP (30 atoms): 1,758 s on 32 vCPUs (AMD EPYC).", "RPBE single point of a bulk crystal, in VASP (5 atoms): 938 s on 16 vCPUs (AMD EPYC).", "PBEsol bands with spin–orbit coupling of a film, in VASP (30 atoms): 7,099 s on 32 vCPUs (AMD EPYC)."]}